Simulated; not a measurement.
{"formula": "Ba2CrO4", "space_group": "P2_1/c", "property": "surface energy and band edges", "of": {"face": "(0 1 0)", "termination": "half a plane of Ba2O2, with Ba at 1.21 Å beneath it as cut", "pattern": "1 of 2 that end so"}, "method": {"name": "r²SCAN+U (U = 1 eV on Cr) on a slab", "program": "dft", "known_error": "Magnets with a gap are untested, and on ten faces of other crystals ionisation energies were on average 0.8 eV too low in r²SCAN and 0.4 eV off in HSE06, and up to 1.7 and 1.1 too low. No slab in those tests had a U."}, "notes": ["The slab was started in the crystal's magnetic order, and no other was tried at the face.", "The moments are sizes, for each element's outermost atoms, however deep those lie. Each is within a sphere whose radius is about 0.4 of its atom's shortest bond, so a change in that bond at the face changes the value by that alone.", "The cut leaves half of one plane on each side, and a face that ends in a whole plane can have very different values.", "The cut breaks 25.6 Ba–O (2.58 to 3.35 Å) bonds per nm², besides 3.2 Ba–O (3.54 to 3.55 Å) contacts, for the two new faces together.", "In the slab's middle, the orbitals that have a U started from the crystal's own filling. Near its faces they went on from a thinner slab's, which had started from that too. The free atoms were slightly shaken. The outer ions' other fillings weren't searched, and one may lie lower.", "The slab is bare and stoichiometric. A learned potential (PET-OMat) chose its cut and starting positions, from which r²SCAN+U relaxed it, with its middle held. A reconstruction may have been missed.", "The remaining notes are on the crystal's structure and ground state.", "In our tests on oxides, the gap in r²SCAN with a U missed measured ones by 0.5 eV on average, and was about as often too wide as too narrow.", "r²SCAN+U can choose the wrong magnetic order, or give one to a crystal that really has none.", "With a U, an order of the d orbitals can distort a crystal far more than it really does."], "caution": "The crystal's structure or ground state is in some doubt; see the notes after the results.", "values": {"surface_energy_J_per_m2": 0.71, "ionisation_energy_eV": 2.41, "electron_affinity_eV": 0.54, "tensile_surface_stress_averaged_over_directions_N_per_m": 0.6, "outer_atoms_move_out_from_slab_middle_A": {"Ba": -0.19, "O": -0.12}, "moment_within_spheres_of_topmost_atoms_μB": {"Cr": 1.46}, "their_moment_within_spheres_in_the_crystal_μB": {"Cr": 1.48}}, "structure": {"cell": {"a": 5.972, "b": 7.636, "c": 11.801, "beta": 117.61}, "sites": [["Ba", "4e", 0.0358, 0.0023, 0.3035], ["Ba", "4e", 0.3156, 0.1533, 0.0742], ["Cr", "4e", 0.3367, 0.7184, 0.0803], ["O", "4e", 0.1477, 0.678, 0.6404], ["O", "4e", 0.2198, 0.6847, 0.4246], ["O", "4e", 0.2992, 0.0089, 0.5758], ["O", "4e", 0.3451, 0.217, 0.8346]], "relaxed_in": "r²SCAN+U (U = 1 eV on Cr)", "starting_structure": "a measured one from the Crystallography Open Database", "slab": {"atoms": 84, "thickness_A": 22.9, "surface_cell": {"a": 5.97, "b": 10.47, "gamma": 87.3}}}, "ground_state": {"method": "r²SCAN+U", "program": "dft", "energy_above_hull_meV_per_atom": 0, "magnetic_order": "ferrimagnetic", "kind_of_order_is_decided_in_this_method": false}, "notes_on_the_results": {"notes": ["A calculation of the band edges in HSE06 failed.", "Another cut of this face gives 0.71 J/m².", "The remaining notes are on the crystal's structure and ground state.", "The crystal's relaxation began in space group Pna2_1 with 28 atoms in the primitive cell, and didn't keep that symmetry.", "The magnetic order is undecided, since the lowest states are too close to rank with confidence."]}, "run_times": {"this_property": ["The learned potential PET-OMat, first guess at the structure, which DFT may not use (28 atoms): 10 s on 4 vCPUs (Intel Xeon).", "The learned potential PET-OMat, screening and relaxations of candidate slabs, 4 runs: from 2.2 min (at most 96 atoms, 1 face) to 10 min (at most 96 atoms, 12 faces) on 16 vCPUs (AMD EPYC), summing to 19 min.", "r²SCAN+U relaxation in a fixed cell, 15 runs (spin-polarised): from 65 s (28 atoms, 9 k-points, cell with vacuum, 5 steps) to 7.2 min (56 atoms, 6 k-points, cell with vacuum, 26 steps) on 16 vCPUs (AMD EPYC), summing to 46 min.", "r²SCAN+U single point, 20 runs (spin-polarised): from 21 s (28 atoms, 6 k-points, cell with vacuum) to 5.1 min (84 atoms, 15 k-points, cell with vacuum) on 16 vCPUs (AMD EPYC), summing to 28 min.", "r²SCAN+U single point with band energies, 6 runs (spin-polarised): from 21 s (28 atoms, 18 k-points, bands at 1 k-point) to 9.2 min (84 atoms, 15 k-points, bands at 22 k-points, cell with vacuum) on 16 vCPUs (AMD EPYC), summing to 30 min.", "HSE06 single point with band energies (28 atoms, 18 k-points, bands at 4 k-points, spin-polarised): 1.9 min on 16 vCPUs (AMD EPYC).", "HSE06 single point, 2 runs (28 atoms, 6 k-points, spin-polarised, cell with vacuum): 16 to 35 min each on 16 vCPUs (AMD EPYC).", "HSE06 single point, unfinished, 3 runs (56 atoms, 6 k-points, spin-polarised, cell with vacuum): 5.0 h each on 16 vCPUs (AMD EPYC), summing to 15 h.", "Together these used 287 vCPU-hours.", "These runs were for 6 cuts of its faces together."]}}